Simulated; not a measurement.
{"formula": "Sc2CSe", "space_group": "P6_3/mmc", "property": "Bader charges", "method": {"name": "r²SCAN, with Bader's analysis of the density", "program": "our DFT code", "known_error": "In our tests on over 100 crystals, our DFT code's and VASP's mean charges of an element differed by 0.01 e in the median, and by about 0.3 e at most, in perchlorates, where our DFT code's match a calculation with all the electrons."}, "notes": ["A Bader charge is not an oxidation state: in a salt it's usually smaller, and in an alloy it also counts how the atoms share the space.", "Our own script averages the atoms' charges, and gives any maximum of the density on a bond between two like atoms of a non-metal or metalloid to those atoms.", "Electrons between the atoms, as in an electride, count as an atom's unless the density has a maximum there."], "structure": {"cell": {"a": 3.509, "c": 12.29}, "sites": [["Sc", "4f", "1/3", "2/3", 0.5982], ["C", "2a", 0, 0, 0], ["Se", "2c", "1/3", "2/3", 0.25]], "relaxed_in": "r²SCAN", "starting_structure": "a calculated one, made by putting other elements into a structure from the Materials Project or the Crystallography Open Database and relaxing it with the learned potential PET-OMat"}, "values": {"mean_charges_e": {"Sc": 1.75, "C": -2.19, "Se": -1.32}, "mean_basin_volumes_Å3": {"Sc": 10.1, "C": 18.9, "Se": 26.5}}, "ground_state": {"method": "r²SCAN", "program": "our DFT code", "energy_above_hull_meV_per_atom": 0, "magnetic_order": "none"}, "run_times": {"this_property": ["Our DFT code, r²SCAN single point with Bader charges (8 atoms, 784 k-points): 16 s on 4 vCPUs (AMD EPYC)."]}}